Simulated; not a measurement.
{"material": "amorphous As₃₀Ge₂₄Te₄₆", "nominal_atomic_percent": {"As": 30.0, "Ge": 24.0, "Te": 46.0}, "how_its_cells_were_made": "A learned potential (a NEP) cooled 6 melts of about 100 atoms (starting temperature 1200 K) at 0.7 K/ps, under 0.3 GPa, and another, PET-MAD, annealed them. VASP, in r²SCAN+rVV10 without spin, then relaxed each glass's atoms and volume at 0 K. The melts were cooled under a load, which was chosen to bring six trial glasses near their measured densities. So fast a quench leaves more disorder than a real glass has, and the composition may really crystallise or unmix.", "cell": "Number 4 of 6. One cell's values scatter about the glass's.", "atoms_in_the_cell": {"As": 30, "Ge": 24, "Te": 46}, "structure": {"method": "A learned potential's quench, last relaxed in r²SCAN+rVV10 by our DFT code.", "cubic_cell_side_angstrom": 14.668, "positions_angstrom": {"As": [[3.08, 7.66, 8.88], [6.34, 11.42, 1.43], [2.36, 14.23, 10.89], [4.97, 0.0, 14.42], [8.74, 10.85, 1.66], [0.46, 3.21, 11.68], [14.12, 11.09, 13.41], [8.38, 0.38, 1.5], [9.43, 2.04, 10.7], [8.24, 11.23, 13.05], [13.86, 9.13, 10.27], [12.17, 9.19, 2.76], [2.26, 6.85, 4.94], [9.77, 6.17, 1.6], [7.1, 8.27, 4.14], [8.06, 13.75, 10.15], [0.03, 1.92, 7.41], [12.61, 11.01, 9.18], [11.7, 5.05, 7.06], [13.3, 7.71, 1.03], [10.3, 10.16, 9.59], [2.05, 0.46, 7.2], [8.23, 14.45, 13.82], [8.39, 4.24, 0.99], [10.94, 6.76, 5.41], [4.17, 1.32, 1.65], [1.24, 13.81, 14.31], [2.9, 0.52, 13.13], [12.06, 14.36, 8.68], [13.1, 7.79, 4.67]], "Ge": [[3.44, 3.43, 6.01], [0.78, 11.08, 6.29], [9.63, 13.93, 8.25], [5.98, 10.04, 10.36], [9.51, 6.0, 9.87], [6.18, 0.6, 7.18], [2.9, 6.28, 0.28], [9.78, 13.09, 2.01], [5.59, 9.24, 2.37], [11.15, 5.22, 3.44], [10.21, 0.73, 12.68], [3.06, 1.35, 9.3], [9.95, 2.31, 1.38], [5.46, 8.33, 12.52], [5.75, 5.9, 3.85], [2.05, 2.82, 13.54], [13.15, 13.29, 2.95], [1.8, 0.58, 1.57], [7.8, 7.97, 10.03], [4.19, 14.32, 3.49], [1.34, 9.74, 14.41], [6.95, 11.9, 8.92], [9.53, 12.03, 11.09], [4.12, 7.2, 6.66]], "Te": [[5.51, 7.16, 0.73], [0.97, 13.03, 8.37], [5.09, 12.93, 7.35], [9.19, 4.52, 7.7], [3.69, 10.18, 9.07], [0.92, 10.97, 11.24], [2.93, 11.86, 0.07], [0.5, 2.76, 1.02], [0.83, 8.59, 7.68], [5.78, 6.32, 10.79], [9.26, 11.36, 7.46], [1.53, 13.95, 3.8], [11.92, 12.63, 0.66], [13.72, 5.81, 2.86], [14.64, 0.71, 11.05], [14.18, 10.84, 3.23], [5.58, 2.05, 9.23], [5.29, 1.65, 4.93], [11.22, 2.61, 3.65], [5.7, 5.13, 6.55], [11.85, 2.17, 9.68], [12.34, 9.4, 12.59], [12.11, 6.46, 9.26], [3.36, 9.97, 3.54], [6.1, 12.52, 3.81], [11.63, 13.39, 11.74], [7.73, 4.14, 3.54], [5.86, 11.97, 12.22], [11.56, 6.24, 14.38], [3.19, 4.73, 3.58], [8.9, 10.26, 4.2], [2.29, 7.89, 12.78], [2.24, 3.76, 9.88], [5.83, 9.17, 6.28], [11.79, 2.01, 14.24], [4.19, 4.19, 13.46], [12.83, 0.5, 6.25], [8.34, 8.6, 12.67], [8.62, 0.69, 6.35], [1.69, 8.37, 2.02], [0.49, 5.56, 6.48], [12.79, 10.62, 6.56], [10.85, 13.19, 4.37], [0.44, 3.09, 5.1], [9.29, 4.3, 11.96], [6.55, 1.78, 13.31]]}}, "density": {"method": "The volume that VASP's r²SCAN+rVV10 gave after the learned potential's quench.", "known_error": "It was about 4% under the measured density in 32 chalcogenide glasses and films.", "g_per_cm3": 5.19}, "thermal_conductivity": {"method": "Calculated by the harmonic theory of Allen and Feldman, in r²SCAN+rVV10 without spin, by our plane-wave PAW DFT code. That relaxed the cell's atoms again at its volume, to 0.003 eV/Å, and found its force constants by perturbation theory, at 300 eV and Γ. They were interpolated to 4×4×4 wavevectors, with the long-ranged forces of the Born charges. A mode's diffusivity sums its couplings to the others by the heat flux, and we gave that sum's delta function a Gaussian's standard deviation of 0.34 meV, which is four spacings of the lower half of the modes. The modes have Bose–Einstein statistics, and the structure is frozen at every temperature. Anharmonicity, the long free paths of sound waves, any electrons' heat and a film's interfaces are left out.", "known_error": "It usually reads low, and it failed its check on changes. For about 35 chalcogenide glasses and films at room temperature, it gave a median of about 0.75 of the measured value, and 0.6 to 1.15 for eight in ten. Most bulk selenides read about 0.7, as did Ge₂Sb₂Te₅, the best-measured film, while one laboratory's films and two Te-rich glasses mostly read high. It followed the changes among bulk Ge–Ga–Se glasses, but among like tellurides it did worse than assuming none. Other temperatures are unchecked, and many such glasses soften or crystallise below 600 K.", "at_300_k_w_per_m_k": 0.139, "along_x_y_and_z_at_300_k_w_per_m_k": [0.144, 0.141, 0.132], "by_temperature_w_per_m_k": {"100 K": 0.13, "150 K": 0.135, "200 K": 0.137, "250 K": 0.139, "300 K": 0.139, "400 K": 0.14, "500 K": 0.14, "600 K": 0.14}}, "dielectric_response": {"method": "Perturbation theory in r²SCAN+rVV10 by our DFT code, on one shifted k-point, with the ions' part from the harmonic modes at Γ. One soft mode can dominate that part in a cell.", "known_error": "These weren't checked against measurements, and defect levels in a quenched cell's gap can inflate them. In 99 chalcogenide cells the electronic constant was a median 6% above that of a method in VASP, and the static one 9%. In this cell, the program warned that the k-points may be too few for this response.", "electronic_dielectric_constant": 14.3, "static_dielectric_constant": 22.3, "mean_born_charges_e": {"As": 0.34, "Ge": 1.9, "Te": -1.22}}, "run_times": ["r²SCAN+rVV10 relaxation, perturbation theory with a field and Allen–Feldman sums in our DFT code (100 atoms): 1,144 s on 16 vCPUs (AMD EPYC)."]}